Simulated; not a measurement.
{"formula": "Rb3Na2LiI6", "space_group": "C2/m", "property": "orbital make-up of the electronic states", "method": {"name": "r²SCAN+rVV10, with Löwdin's projections of the states", "program": "our DFT code", "known_error": "In our tests on 61 crystals, our DFT code and VASP agreed within 0.05 eV on a centre and 1 point on a share nine times in ten, but another choice of orbitals often changes a share by 10 to 60% of itself, and typically moves a centre by 0.1 eV, or by 0.3 for an early metal's d and 0.7 for a metal's p."}, "notes": ["Our DFT code projects the states on free atoms' orbitals, made orthogonal by Löwdin's method, and our own script averages over energy, so counts and shares are approximate.", "A shell's centre is the mean energy of the middle 80% of its filled states, over all its element's atoms, and its marks are the means around their 10% and 90% points. Its count includes its share of the bonds, so a formally empty shell has one too.", "Energies are from the valence-band top, and states are counted down to −17 eV. A shell may have gaps between its marks, so its centre is a mean and needn't be a level. Weight in a distant band can pull a mark far out, and the centre too.", "The shares of the highest filled and the lowest empty state are means over any states that are degenerate with them. Those within 0.3 eV can differ, since a flatter band nearby can outweigh that state.", "These states are calculated without spin–orbit coupling, which would split I 5p and Rb 4p.", "The remaining notes are on the crystal's structure and ground state.", "The gap of a halide in r²SCAN+rVV10 is typically 25 to 35% too narrow, by our tests.", "With spin–orbit coupling a gap in r²SCAN+rVV10 is usually too narrow, so it needn't be nearer the real one than the gap without."], "caution": "Some of these results are doubtful; see the notes after them.", "structure": {"cell": {"a": 21.087, "b": 4.726, "c": 9.74, "beta": 105.74}, "sites": [["Rb", "2a", 0, 0, 0], ["Rb", "4i", 0.3309, 0, 0.6656], ["Na", "4i", 0.3357, 0, 0.1696], ["Li", "2c", 0, 0, 0.5], ["I", "4i", 0.153, 0, 0.5986], ["I", "4i", 0.1752, 0, 0.0634], ["I", "4i", 0.4944, 0, 0.2798]], "relaxed_in": "r²SCAN+rVV10", "starting_structure": "a calculated one from the Alexandria database"}, "values": {"filled_shells": {"Rb 4p": {"electrons_per_atom": 6.0, "centre_eV": -9.65, "lower_mark_eV": -9.9, "upper_mark_eV": -9.5}, "I 5p": {"electrons_per_atom": 5.7, "centre_eV": -0.76, "lower_mark_eV": -1.6, "upper_mark_eV": -0.2}}, "shares_within_0.3_eV_of_the_valence_band_top_percent": {"I 5p": 98, "the rest": 2}, "shares_within_0.3_eV_of_the_conduction_band_bottom_percent": {"I 5p": 3, "the rest": 97}, "shares_of_the_highest_filled_state_percent": {"I 5p": 99, "the rest": 1}, "shares_of_the_lowest_empty_state_percent": {"I 5p": 1, "the rest": 99}}, "ground_state": {"method": "r²SCAN+rVV10", "program": "our DFT code", "energy_above_hull_meV_per_atom": 37, "magnetic_order": "none"}, "notes_on_the_results": {"notes": ["The highest energy at which Rb 4p holds most of the states is −9.38 eV, and the next band begins 7.50 eV above that.", "The rest of the states lies in shells that aren't named, such as most elements' outer s, or in no orbital, as between the atoms. At the conduction-band bottom it is so large that the named shells are a poor description. Most metals' empty p shells aren't projected on, so their neighbours' counts and shares take in part of that weight."]}, "run_times": {"this_property": ["Our DFT code, r²SCAN+rVV10 single point with density of states (12 atoms, 108 k-points, 864-point k-mesh for the density of states): 2.4 min on 16 vCPUs (Intel Xeon)."]}}